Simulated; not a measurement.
{"formula": "Ca4Co3In16", "space_group": "P4/mmm", "property": "magnetic ground state among collinear orders", "method": {"name": "r²SCAN", "program": "dft", "known_error": "On metals of V to Ni other than oxides and halides in our tests, it told rightly whether a magnet has a net moment or is an antiferromagnet in 82 of 96, made strong magnets' net moments 14% too large on average, and gave moments to 13 of 22 that have no magnetic order. Its competing phases and elements may have used any of our builds. Put on one zero, their energies agreed within 0.13 meV per atom in nine of ten, but about one magnetic run in fifty ended in another state."}, "notes": ["The moments are spins alone, and a site's is that within a sphere whose radius is about 0.4 of its atom's shortest bond.", "A label such as Co2 counts that element's sites, in the structure's order.", "r²SCAN puts the magnetic metals Cr, Fe and Co too low in energy beside many of their compounds, so one that has been made can seem unstable, most of all where that element is among its competing phases.", "Plain r²SCAN's moments in the antiferromagnetic metals that we tested were about right where the measured ones are large, but 1 to 2 μB too high where those are about 2 μB or less. Plain r²SCAN also gives moments, small or large, to many metals that have no magnetic order."], "caution": "Some of these results are doubtful; see the notes after them.", "structure": {"cell": {"a": 6.573, "c": 12.24}, "sites": [["Ca", "4i", 0, 0.5, 0.1937], ["Co", "1a", 0, 0, 0], ["Co", "2e", 0, 0.5, 0.5], ["In", "2g", 0, 0, 0.2072], ["In", "2h", 0.5, 0.5, 0.2003], ["In", "4j", 0.271, 0.271, 0], ["In", "8r", 0.2497, 0.2497, 0.3823]], "relaxed_in": "r²SCAN", "starting_structure": "a calculated one from the Alexandria database"}, "values": {"magnetic_order": "antiferromagnetic", "kind_of_order_is_decided_in_this_method": true, "net_moment_μB_per_formula_unit": 0.0, "site_moments_μB": {"Co2": [0.98, -0.98]}, "list_of_orders": [{"order": "the ground state's order (spins opposed in all of the Co2–Co2 pairs at 4.63 Å and all at 12.26 Å)", "energy_meV_per_magnetic_atom": -11.5}, {"order": "spins opposed in all of the Co2–Co2 pairs at 4.63 Å and none at 12.26 Å", "energy_meV_per_magnetic_atom": -9.3}, {"order": "spins opposed in half of the Co2–Co2 pairs at 4.63 Å and none at 12.26 Å (0.7 μB on Co)", "energy_meV_per_magnetic_atom": -3.2}, {"order": "spins opposed in none of the Co2–Co2 pairs at 4.63 Å and all at 12.26 Å (0.5 μB on Co)", "energy_meV_per_magnetic_atom": -0.9}, {"order": "no moments", "energy_meV_per_magnetic_atom": 0}]}, "ground_state": {"method": "r²SCAN", "program": "dft", "energy_above_hull_meV_per_atom": 52}, "notes_on_the_results": {"notes": ["By their coarse meshes of k-points, the list's energies can be several meV off.", "Spins are opposed in all of the Co2–Co2 pairs at 4.65 Å and in none at 6.57 Å. Only some starts reach its moments, and DFT often gives such a metal moments that the real one lacks, so this one's may not be real.", "This is the lowest state found from ten collinear starts. The list's distances and energies, per magnetic atom, are from rougher runs with fewer k-points, on the structure relaxed from parallel spins. With the two compared states relaxed and with the full k-points, this state lies 15.2 meV per magnetic atom below the state without moments. The list leaves out further states, from −0.8 up. The atoms that count as magnetic here are 2/3 of the Co."]}}